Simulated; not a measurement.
{"formula": "AlN", "crystal": "AlN", "space_group": "P6_3mc", "property": "how much a point defect lowers the lattice thermal conductivity", "of": {"defect": "Co on Al's site", "site": "2b (0.3333, 0.6667, 0.0017)", "charge": 2, "unpaired_electrons": 0, "guest's_distance_from_that_site_in_r²SCAN_Å": 0.02, "masses_amu": {"Co": 58.9, "Al": 27.0}, "1e20_per_cm3_as_percent_of_the_atoms": 0.1}, "series": ["Defects on Al's site in AlN, at a charge of +2, as scatterers of heat", "Co on Al's site in AlN, at each charge, as a scatterer of heat", "Co on Al's site in different crystals, at a charge of +2, as a scatterer of heat"], "method": {"programs": "VASP 6.6.1 for the forces, phono3py 4.13 for three-phonon scattering and the Boltzmann equation, FourPhonon 1.3 for four-phonon scattering, and our own scripts for the sum over the three lowest branches, isotope scattering (by Tamura's formula), relaxations, force constants and T-matrix", "steps": ["The defect's spin and starting structure were taken from a separate search of ours in VASP, among several structures. By that search's energies in r²SCAN, set against HSE06's band edges, this is its stable charge for Fermi levels from 0 to 0.52 eV above the valence-band top, in a gap of 5.6 eV.", "It was relaxed in r²SCAN in supercells of 72 and 192 sites, and from r²SCAN's structure in HSE06 and in PBEsol in 72, each at that method's own lattice constants, in a uniform background charge. Since one k-point can distort a defect in the small supercell, r²SCAN relaxed it there with 3 symmetric ones, and the force that one alone then leaves was taken out of the other two methods' relaxations. Its distances and stretching constants are given for the large supercell in r²SCAN, and for the small one in the other two.", "In each of those, force constants were calculated for the guest and its first neighbours, and for any far-moved or spin-bearing atoms and their neighbours, by moves of ±0.02 Å, with symmetry used for equivalent atoms. In r²SCAN's small supercell that was done for the nearest 18 atoms, out to about the second neighbours, and every method takes the outer ones' part from there. HSE06 and PBEsol take the change from the small supercell to the large one from r²SCAN. Further out, to about 9 Å, the change in the force constants comes from the defect's strain and the pure crystal's third-order constants.", "Each phonon's rate of scattering is the T-matrix's, which holds to all orders for one defect in an endless crystal (after Mingo and others, 2010). It's averaged over the defect's orientations, multiplied by the concentration, and added to the phonon's other rates. A rate that is given for a frequency is a weighted mean over the phonons within about 12% of it, each scaled to it as the fourth power (or within about 20% and as the square, for the pure crystal's). So near a sharp resonance it can be far from the rate at that very frequency. Mass and bonds interfere, so their separate parts don't add up to the whole. A resonance here is a frequency at which one scattering channel's phase shift rises through an odd multiple of π/2, where that channel scatters as strongly as it can. It may be sharp or very broad, and is counted only if the shift goes on by at least 0.1π before it falls back. The shifts are found with the crystal's spectrum smoothed over about 0.2% of its highest frequency, so a resonance that needs a sharper feature of that spectrum, such as a flat band's edge, isn't counted. In 200 tests on coarser grids of frequencies and wavevectors, 96% gave the same result within 3%. In the others the lowest resonance moved by up to 60%, or was found on only one grid.", "The pure crystal was relaxed in each method, at 0 K and with no thermal expansion. HSE06's was relaxed in r²SCAN with the hybrid's change in the forces and stress added, as found in a supercell of 72 atoms.", "Its harmonic force constants come from moving each atom by ±0.02 Å, in r²SCAN in a supercell of 192 atoms. HSE06's and PBEsol's are those, plus the method's own difference from r²SCAN in 72 atoms. Each supercell has one k-point, away from Γ, and a cutoff of 420 eV. The dipoles' long-range part has VASP's Born charges in PBEsol, and the electronic permittivity in r²SCAN from our DFT code. It's multiplied by 1.01 in HSE06 and 0.92 in PBEsol, as fitted to their distant force constants.", "Its third- and fourth-order constants were fitted to the forces in small, randomly shaken supercells, in r²SCAN and in PBEsol. HSE06 has no fit of its own. It takes r²SCAN's, with the third order multiplied by 0.99, the ratio of the two methods' cubic forces in one shaken supercell.", "The conductivity is the lattice's alone, with three-phonon, four-phonon and natural isotope scattering, and is a mean over directions unless one is named. Relaxation times were summed over a mesh of 10,625 wavevectors, except in the three lowest branches, which our own script summed over 6,000 distinct ones that crowd towards Γ. There the three- and four-phonon rates are interpolated, with the three-phonon ones near Γ calculated on meshes two and four times as fine. For longer waves than were calculated, both are taken to fall as the square of the frequency. What the full solution of the Boltzmann equation adds to the relaxation times' result was taken from a mesh of 2,025 wavevectors, and the tunnelling between branches was added."], "known_error": "This method missed our pass mark against measurements at 300 K. For 11 impurities that give few free carriers, r²SCAN's added thermal resistivity is typically off by a factor of 1.6, either way, where the mark was 1.5. The worst three are off by 2.5 to 3, and the conductivity itself typically by 22%. Of 21 pairs of their samples that differ clearly, 15 are in the right order. A twelfth impurity gave no result. It's much worse for dopants that give free carriers. For five in Si, 3C-SiC and GaN, the measured added resistivity is typically four times r²SCAN's, and can be far more, probably because the carriers' own scattering is left out. So these values aren't those of a crystal with that many free carriers. The change in the force constants is cut off beyond the nearest atoms, in every method alike. Against r²SCAN's own forces for a frozen sound wave, on ten dopants, that put the bonds' part of the scattering off by about 10% in the middle of the acoustic band, and by a typical factor of 1.5 (2.7 at worst) at the lowest frequencies tested, either way. Against published calculations of 12 defects, r²SCAN's added resistivity is within 40% for nine. For three shallow dopants it's about two to four times smaller than theirs, which we haven't explained."}, "results": {"r²SCAN": {"mean_conductivity_at_300_K_without_free_carriers_W_per_m_K": {"pure": 339, "1e17 per cm³": 339, "1e18 per cm³": 334, "1e19 per cm³": 296, "1e20 per cm³": 173, "1e21 per cm³": 66.1}, "defects_per_cm3_that_lower_it_by": {"a tenth": 7.4e+18, "half": 1.1e+20}, "with_1e20_defects_per_cm3": {"fall_at_300_K_percent": 49, "added_thermal_resistivity_at_300_K_m_K_per_kW": 2.8, "conductivity_at_300_K_with_part_of_the_scattering_W_per_m_K": {"the change of mass alone": 214, "the change of the bonds alone": 242}, "other_conductivities_W_per_m_K": {"across c, at 300 K": {"pure": 347, "with_defects": 176}, "along c, at 300 K": {"pure": 324, "with_defects": 168}, "at 200 K": {"pure": 724, "with_defects": 271}, "at 400 K": {"pure": 219, "with_defects": 131}, "at 600 K": {"pure": 129, "with_defects": 89.8}, "with boundaries that limit free paths to 20 nm, at 300 K": {"pure": 36.8, "with_defects": 27.6}, "with boundaries that limit free paths to 100 nm, at 300 K": {"pure": 103, "with_defects": 56.8}, "with boundaries that limit free paths to 1000 nm, at 300 K": {"pure": 227, "with_defects": 104}}, "below_which_half_of_the_heat_is_carried_by_relaxation_times_at_300_K": {"frequency_THz": {"pure": 5.4}, "free_path_nm": {"pure": 280}}, "mean_scattering_rates_of_phonons_at_300_K_per_ns": {"2 THz": {"by_the_defects": 0.32, "by_their_mass_alone": 0.18, "by_their_bonds_alone": 0.12, "in_the_pure_crystal": 3.2}, "3 THz": {"by_the_defects": 2.0, "by_their_mass_alone": 1.1, "by_their_bonds_alone": 0.63, "in_the_pure_crystal": 7.0}, "4 THz": {"by_the_defects": 8.7, "by_their_mass_alone": 4.8, "by_their_bonds_alone": 2.0, "in_the_pure_crystal": 13}, "6 THz": {"by_the_defects": 130, "by_their_mass_alone": 72, "by_their_bonds_alone": 13, "in_the_pure_crystal": 32}, "8 THz": {"by_the_defects": 100, "by_their_mass_alone": 55, "by_their_bonds_alone": 64, "in_the_pure_crystal": 63}, "12 THz": {"by_the_defects": 150, "by_their_mass_alone": 45, "by_their_bonds_alone": 99, "in_the_pure_crystal": 150}}}, "lowest_resonance": {"frequency_THz": 6.3}, "the_guest's_neighbours": [{"to": "3 N", "distance_Å": 1.81, "stretching_constant_eV_per_Å2": 11.3}, {"to": "1 N", "distance_Å": 1.82, "stretching_constant_eV_per_Å2": 10.6}], "Al's_neighbours_in_the_pure_crystal": [{"to": "3 N", "distance_Å": 1.89, "stretching_constant_eV_per_Å2": 9.0}, {"to": "1 N", "distance_Å": 1.9, "stretching_constant_eV_per_Å2": 8.2}], "principal_stiffnesses_against_moving_that_atom_alone_eV_per_Å2": {"Co": [24.0, 26.4, 26.4], "Al in the pure crystal": [20.8, 23.0, 23.0]}}, "HSE06": {"mean_conductivity_at_300_K_without_free_carriers_W_per_m_K": {"pure": 334, "1e17 per cm³": 334, "1e18 per cm³": 329, "1e19 per cm³": 294, "1e20 per cm³": 175, "1e21 per cm³": 67.2}, "defects_per_cm3_that_lower_it_by": {"a tenth": 8e+18, "half": 1.1e+20}, "with_1e20_defects_per_cm3": {"fall_at_300_K_percent": 48, "added_thermal_resistivity_at_300_K_m_K_per_kW": 2.7, "conductivity_at_300_K_with_part_of_the_scattering_W_per_m_K": {"the change of mass alone": 212, "the change of the bonds alone": 241}, "other_conductivities_W_per_m_K": {"across c, at 300 K": {"pure": 342, "with_defects": 177}, "along c, at 300 K": {"pure": 320, "with_defects": 170}, "at 200 K": {"pure": 712, "with_defects": 274}, "at 400 K": {"pure": 216, "with_defects": 132}, "at 600 K": {"pure": 127, "with_defects": 90.2}, "with boundaries that limit free paths to 20 nm, at 300 K": {"pure": 36.8, "with_defects": 27.7}, "with boundaries that limit free paths to 100 nm, at 300 K": {"pure": 102, "with_defects": 57.4}, "with boundaries that limit free paths to 1000 nm, at 300 K": {"pure": 224, "with_defects": 105}}, "below_which_half_of_the_heat_is_carried_by_relaxation_times_at_300_K": {"frequency_THz": {"pure": 5.3}, "free_path_nm": {"pure": 280}}, "mean_scattering_rates_of_phonons_at_300_K_per_ns": {"2 THz": {"by_the_defects": 0.31, "by_their_mass_alone": 0.18, "by_their_bonds_alone": 0.11, "in_the_pure_crystal": 3.3}, "3 THz": {"by_the_defects": 1.9, "by_their_mass_alone": 1.1, "by_their_bonds_alone": 0.58, "in_the_pure_crystal": 7.1}, "4 THz": {"by_the_defects": 8.2, "by_their_mass_alone": 4.9, "by_their_bonds_alone": 1.9, "in_the_pure_crystal": 14}, "6 THz": {"by_the_defects": 110, "by_their_mass_alone": 74, "by_their_bonds_alone": 13, "in_the_pure_crystal": 32}, "8 THz": {"by_the_defects": 99, "by_their_mass_alone": 54, "by_their_bonds_alone": 57, "in_the_pure_crystal": 65}, "12 THz": {"by_the_defects": 150, "by_their_mass_alone": 45, "by_their_bonds_alone": 99, "in_the_pure_crystal": 150}}}, "lowest_resonance": {"frequency_THz": 6.5}, "the_guest's_neighbours": [{"to": "4 N", "distance_Å": 1.79, "stretching_constant_eV_per_Å2": 11.5}], "Al's_neighbours_in_the_pure_crystal": [{"to": "3 N", "distance_Å": 1.89, "stretching_constant_eV_per_Å2": 8.8}, {"to": "1 N", "distance_Å": 1.9, "stretching_constant_eV_per_Å2": 7.9}], "principal_stiffnesses_against_moving_that_atom_alone_eV_per_Å2": {"Co": [25.8, 27.9, 27.9], "Al in the pure crystal": [20.6, 22.8, 22.8]}}, "PBEsol": {"mean_conductivity_at_300_K_without_free_carriers_W_per_m_K": {"pure": 308, "1e17 per cm³": 308, "1e18 per cm³": 303, "1e19 per cm³": 268, "1e20 per cm³": 154, "1e21 per cm³": 57.1}, "defects_per_cm3_that_lower_it_by": {"a tenth": 7.1e+18, "half": 9.9e+19}, "with_1e20_defects_per_cm3": {"fall_at_300_K_percent": 50, "added_thermal_resistivity_at_300_K_m_K_per_kW": 3.3, "conductivity_at_300_K_with_part_of_the_scattering_W_per_m_K": {"the change of mass alone": 196, "the change of the bonds alone": 212}, "other_conductivities_W_per_m_K": {"across c, at 300 K": {"pure": 314, "with_defects": 155}, "along c, at 300 K": {"pure": 297, "with_defects": 151}, "at 200 K": {"pure": 644, "with_defects": 232}, "at 400 K": {"pure": 201, "with_defects": 118}, "at 600 K": {"pure": 118, "with_defects": 81.8}, "with boundaries that limit free paths to 20 nm, at 300 K": {"pure": 35.5, "with_defects": 26.4}, "with boundaries that limit free paths to 100 nm, at 300 K": {"pure": 97.6, "with_defects": 53.5}, "with boundaries that limit free paths to 1000 nm, at 300 K": {"pure": 211, "with_defects": 95.7}}, "below_which_half_of_the_heat_is_carried_by_relaxation_times_at_300_K": {"frequency_THz": {"pure": 5.2}, "free_path_nm": {"pure": 260}}, "mean_scattering_rates_of_phonons_at_300_K_per_ns": {"2 THz": {"by_the_defects": 0.43, "by_their_mass_alone": 0.21, "by_their_bonds_alone": 0.18, "in_the_pure_crystal": 3.7}, "3 THz": {"by_the_defects": 2.7, "by_their_mass_alone": 1.3, "by_their_bonds_alone": 0.94, "in_the_pure_crystal": 7.8}, "4 THz": {"by_the_defects": 13, "by_their_mass_alone": 6.1, "by_their_bonds_alone": 3.1, "in_the_pure_crystal": 15}, "6 THz": {"by_the_defects": 150, "by_their_mass_alone": 88, "by_their_bonds_alone": 22, "in_the_pure_crystal": 36}, "8 THz": {"by_the_defects": 110, "by_their_mass_alone": 50, "by_their_bonds_alone": 69, "in_the_pure_crystal": 70}, "12 THz": {"by_the_defects": 170, "by_their_mass_alone": 40, "by_their_bonds_alone": 120, "in_the_pure_crystal": 180}}}, "lowest_resonance": {"frequency_THz": 5.8}, "the_guest's_neighbours": [{"to": "4 N", "distance_Å": 1.8, "stretching_constant_eV_per_Å2": 11.0}], "Al's_neighbours_in_the_pure_crystal": [{"to": "3 N", "distance_Å": 1.89, "stretching_constant_eV_per_Å2": 8.8}, {"to": "1 N", "distance_Å": 1.9, "stretching_constant_eV_per_Å2": 7.9}], "principal_stiffnesses_against_moving_that_atom_alone_eV_per_Å2": {"Co": [22.6, 24.8, 24.8], "Al in the pure crystal": [19.6, 21.8, 21.8]}}}, "agreement": "At 300 K, 1e20 of these defects per cm³ lower the mean conductivity by 49% in r²SCAN, 48% in HSE06 and 50% in PBEsol. So the methods agree closely on the added resistivity, whose largest value is 1.19 times the smallest. Beside that of the Al that it replaces, the guest's mean stiffness is 15% higher in r²SCAN, 23% higher in HSE06 and 14% higher in PBEsol. In every method the changes of mass and of the bonds scatter about equally. The lowest resonance is at 6.3 THz in r²SCAN, 6.5 THz in HSE06 and 5.8 THz in PBEsol.", "structure": {"host": {"cell_in_Å": {"r²SCAN": {"a": 3.105, "c": 4.976}, "HSE06": {"a": 3.104, "c": 4.975}, "PBEsol": {"a": 3.113, "c": 4.982}}, "sites_in_r²SCAN": [["Al", "2b", 0.3333, 0.6667, 0.0017], ["N", "2b", 0.3333, 0.6667, 0.3833]], "starting_structure": "a measured one from the Crystallography Open Database"}, "the_guest's_place_in_r²SCAN_as_fractions_of_the_cell": [0.332, 0.666, 0.998], "nearby_atoms_in_r²SCAN_in_Å_from_the_guest_with_x_along_a_and_y_in_the_plane_of_a_and_b": [["Co", 0.0, 0.0, 0.0], ["N", 1.49, -0.86, -0.56], ["N", 0.0, 1.72, -0.56], ["N", -1.49, -0.86, -0.56], ["N", 0.0, 0.0, 1.82], ["N", 0.0, 0.0, -3.08], ["Al", 1.54, -0.89, -2.54], ["Al", 0.0, 1.78, -2.54], ["Al", -1.54, -0.89, -2.54], ["Al", 1.6, -0.92, 2.5], ["Al", 0.0, 1.85, 2.5], ["Al", -1.6, -0.92, 2.5], ["Al", -1.6, 2.7, 0.04], ["Al", 1.54, -2.74, 0.04], ["Al", 3.14, 0.04, 0.04], ["Al", 1.61, 2.7, 0.04], ["Al", -3.14, 0.04, 0.04], ["Al", -1.54, -2.74, 0.04]]}, "notes": {"on all the methods": ["These values are for this defect alone, spread at random, with no clusters or precipitates. The higher concentrations may be far more than the crystal can dissolve.", "A charged defect comes with free carriers or with other defects that balance its charge, and their own scattering is left out, as is any heat that carriers conduct. For a shallow dopant, the free carriers can scatter more than the dopant does.", "The charge's pull on the ions is included only within the supercell. In 16 tests in r²SCAN, carrying it on to 11 Å by Coulomb's law typically raised the added resistivity by about 10% (from −4 to +21%), so it's probably a little low here, unless other charges screen that pull. The rates at the lowest frequencies typically rose by half, and at most nearly threefold, while some others fell. In 56 more tests it moved the lowest resonance by over 10% in about a tenth, and at most by a factor of two.", "Spin–orbit coupling is left out.", "In r²SCAN, the added resistivity at 1e20 per cm³ changes by 1.8% without the finest mesh of wavevectors, by relaxation times, and by 8.5% if the second neighbours' own force constants come from the strain alone.", "In the small supercell, one k-point leaves a force of up to 0.14 eV/Å in r²SCAN on the structure that was relaxed with several. So the defect feels its periodic images strongly there, and the other methods' differences from r²SCAN are less sure.", "The pure crystal's own force constants and scattering rates were calculated once beforehand, in 203 core-hours, which the runs below leave out.", "VASP prints its BRMIX warning once in a charged cell's first, rough run, since that starts from neutral atoms' density. That one is harmless."]}, "run_times": ["r²SCAN relaxation in VASP, 2 runs (72 to 192 atoms): 495 to 972 s each on 32 vCPUs (AMD EPYC).", "r²SCAN relaxation in VASP (72 atoms): 87 s on 16 vCPUs (AMD EPYC).", "r²SCAN force constants in VASP (72 atoms): 1,725 s on 16 vCPUs (AMD EPYC).", "the change in the force constants, and the supercell's stability, 4 runs: 2 s each on 4 vCPUs (AMD EPYC, Intel Xeon).", "r²SCAN force constants in VASP, 2 runs (192 atoms): 1,722 to 2,693 s each on 32 vCPUs (Intel Xeon).", "the T-matrix, and the Boltzmann equation in phono3py, 3 runs: 225 to 287 s each on 16 vCPUs (AMD EPYC, Intel Xeon).", "the scattering's phase shifts, for any resonances, 3 runs: 65 to 93 s each on 16 vCPUs (AMD EPYC).", "HSE06 relaxation in VASP (72 atoms): 1,134 s on 16 vCPUs (AMD EPYC).", "HSE06 force constants in VASP (72 atoms): 4,718 s on 16 vCPUs (Intel Xeon).", "PBEsol relaxation in VASP (72 atoms): 137 s on 16 vCPUs (AMD EPYC).", "PBEsol force constants in VASP (72 atoms): 556 s on 16 vCPUs (AMD EPYC)."]}